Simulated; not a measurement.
{"formula": "VN", "space_group": "Fm-3m", "property": "optical response and colour of a metal", "method": {"name": "r²SCAN", "program": "dft", "known_error": "In our tests on 21 metals, its reflectance near 633 nm missed the measured one by 4 percentage points in the median, but by 19 to 28 in copper, TiN and AuAl₂, and in an earlier test by 38 in VN."}, "notes": ["The spectrum is that of independent particles, without local fields or spin–orbit coupling. The free electrons' damping isn't calculated, but taken as 0.1 eV. The transitions between bands are smeared by 0.1 eV, and their lifetimes, which would smooth peaks and dips, are left out.", "A reflectance is a flat surface's at normal incidence, and the colour is that of its mirror reflection in daylight. They and ε are means over polarisations. The film is free-standing and has that mean ε, and the sunlight is AM1.5G. The sphere is far smaller than the wavelength, and a value for a range is a mean over photon energy. The dip is the lowest clear local minimum from 390 to 750 nm, and its place is only rough.", "These are the figures of the magnetic order that is given, and can change much with that order. The plasma energy and colour can be far off if the moments are false. Its magnetic order, with its orbitals, has less symmetry than the structure, and so adds to any difference between polarisations. Domains, or warmth, would average that part out.", "The lowest plasmon is taken as the first energy at which ε₁ rises through zero with an ε₂ under 2, or under 5 if that zero is sharp. The strongest peak of energy loss can lie far higher. Over 8 eV ε₁ often grazes zero, so the plasmon can be many eV wide, and another zero could have counted. Its energy hasn't been tested against measurement.", "The remaining notes are on the crystal's structure and ground state.", "A real form can lie above another if it is made at high pressure or temperature. DFT can also misrank two forms, as r²SCAN puts rutile above anatase, and hcp Co above bcc.", "r²SCAN can give a metal moments that are too large, or that the real one lacks, and can choose the wrong order."], "caution": "The crystal's structure or ground state is in some doubt; see the notes after the results.", "structure": {"cell": {"a": 4.148}, "sites": [["V", "4a", 0, 0, 0], ["N", "4b", 0.5, 0.5, 0.5]], "relaxed_in": "r²SCAN", "starting_structure": "a measured one from the Crystallography Open Database"}, "values": {"unscreened_plasma_energy_of_free_electrons_eV": 5.32, "polarisation_of_plasmon_and_onset": "in the direction in which the crystal conducts best", "lowest_plasmon_eV": 12.5, "interband_onset_eV": null, "reflectance_percent": {"450 nm": 41, "550 nm": 42, "633 nm": 47, "650 nm": 48}, "permittivity_at_633_nm": {"ε1": 2.0, "ε2": 10}, "dip_in_reflectance": {"wavelength_nm": 450, "reflectance_percent": 41}, "interband_ε2": {"0.5 eV": 27, "0.75 eV": 24, "1 eV": 21, "1.25 eV": 20, "1.5 eV": 11, "2 eV": 10, "3 eV": 12, "5 eV": 7.2}, "colour_CIELAB": {"L*": 72, "a*": 4, "b*": 1, "C*": 4}, "sunlight_absorbed_by_an_opaque_piece_percent": 43, "daylight_through_a_10_nm_film_percent": 36, "width_of_hyperbolic_range_eV": null, "absorption_of_a_small_sphere_in_water_um2_per_um3": {"400 to 700 nm": 21, "700 to 1350 nm": 6.0}, "mean_interband_ε2_from_800_to_2500_nm": 21}, "measured": ["Measured on VN (Fm-3m): plasma energy 8.04 eV (film, 295 K, Drude-Lorentz fit to published optical spectra)."], "ground_state": {"method": "r²SCAN", "program": "dft", "energy_above_hull_meV_per_atom": 132, "magnetic_order": "antiferromagnetic"}, "notes_on_the_results": {"notes": ["The free electrons' plasma energy is 5.32 eV (6.1 along a, 6.1 along b and 3.2 along c). The plasmon is given for light polarised in the direction in which the crystal conducts best. That polarisation's ε₁ first rises through zero at 2.23 eV, but with an ε₂ of 7.8 that is too damped to count as a plasmon. The lowest zero that is sharp, or has little loss, is the plasmon at 12.50 eV.", "Up to 8 eV, the mean ε₂ of the transitions between bands has local peaks of 13 at 2.9 eV and 9.4 at 6.1 eV. For light polarised in the direction in which the crystal conducts best, the ε₂ of the transitions between bands is already over 1 at 0.3 eV, the lowest energy that is looked at, so no onset is given. A clear window, in which it stays under 1 just above the plasmon, is looked for only where the plasmon lies under 5 eV.", "At 633 nm, by axis, ε is −3.2 + 8.4i along a, −3.2 + 8.4i along b and 12 + 15i along c. Depending on the polarisation, the reflectance runs from 43 to 49%, a contrast of 6 points.", "Between 0.5 and 5 eV, a small sphere of it in water absorbs with its most prominent peak at 4.28 eV, where its cross-section for each volume is 40 μm² per μm³ and ε is 1.9 + 5.4i for the polarisation that absorbs most. The sphere's plasmon needs ε₁ near −3.5 and a small ε₂.", "From 0.73 eV to 2.23 eV, ε₁ is negative for one polarisation and positive for another, and that is the widest of several such stretches. But to count as hyperbolic it has to be larger in size than ε₂ in both, and no such range is 0.05 eV wide. Within that stretch it comes nearest at 1.12 eV, where ε is −26 + 27i along a and 13 + 15i along c.", "The order of its spins splits polarisations that the structure makes alike, so its contrast between polarisations and any hyperbolic range may owe something to that order, and aren't given as values.", "The remaining notes are on the crystal's structure and ground state.", "The crystal lies 132 meV per atom above another structure of this formula, one from the Materials Project in space group P-6m2.", "In its magnetic order, a distortion strains the crystal by up to 2.0%, which is averaged out in the structure that is given."]}, "run_times": {"this_property": ["r²SCAN single point with independent-particle optics (4 atoms, 6,912 k-points, 24 empty bands, spin-polarised): 28 min on 4 vCPUs (AMD EPYC)."]}}